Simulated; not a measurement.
{"material": "amorphous SiO₂/largely crystalline HfO₂ with an oxide layer of 50% Gd and 50% Zr", "family": "dipole layers between amorphous silica and largely crystalline hafnia", "design": {"dopant": "Gd", "codopant": "Zr", "share": 50}, "added_cations_1e14_per_cm2": {"Gd": 3.63, "Zr": 3.63}, "method": "Learned potentials made this structure. NEP89 quenched the two films, and PET-MAD relaxed them, and then, with every mass set to 25 u, melted the middle of the stack at 5000 K, held it at 3200 K for 4.5 ps, cooled it to 1400 K in 9 ps and then to 100 K, and relaxed it. r²SCAN in VASP at 420 eV (PAW, Γ point, dipole correction) then relaxed it for up to 12 steps, towards 0.12 eV/Å. Atoms tagged 0 stayed where the potentials put them, and those tagged 2 moved as one body. A threshold shift is the vacuum step of a blank, which is the same stack with a layer of HfO₂, less this stack's. The learned potential is poor for open 4f shells, so it melted Y in place of Gd, and only the DFT relaxation tells the two apart. There Gd is trivalent, with its 4f electrons held in the core, so their levels are left out of the gap. Our DFT code has no PAW file of Eu, Gd or Yb with 4f in the core, so VASP calculated these cells. The undoped ones are our DFT code's.", "check_against_measurements": "This method missed its check: for six elements, differences between mean shifts were 0.32 V off, where 0.25 was allowed and predicting no change gives 0.44. That supports a large change's direction, and not its size. The other quantities are unchecked. Measured with Gd alone, in other stacks: about −0.35 V from a cap of unknown dose, though +0.11 V without the gate's silicon overlayer (Caraveo-Frescas et al., Applied Physics Letters, 2012). No measured shift was compared for Zr.", "limits": "There is no silicon channel, gate metal or fixed charge, and the layer was put at the interface by hand. The potentials have no explicit long-range electrostatics. PET-MAD's energies favour large dipoles more than r²SCAN's do, so it probably exaggerates differences between layers. The slab's free faces can set its gap. The melt's height is fixed by an assumed volume for each oxide, which the added thickness mostly repeats.", "note": "This is one small glass. Its step scatters from glass to glass by 0.6 to 1.2 V, depending on the layer, so only the mean of many is a prediction. A state's shares are of its weight inside VASP's PAW spheres, and another division would give other shares.", "zero_of_the_shifts": "The blank only adds HfO₂ to HfO₂, which should shift nothing, yet its vacuum step lies 0.26 ± 0.05 V from that of the stack with no layer, for an unknown cause. So the zero of these shifts is unsure by about that much, and those from the blank were mostly more negative than the measured ones. This layer's mean shift is negative from the blank and positive from the stack with no layer, so the calculation doesn't show which way it moves a threshold.", "threshold_shift_of_all_cells_V": {"mean": -0.202, "standard_error": 0.063, "cells": 128, "mean_from_the_stack_with_no_layer": 0.063}, "r2SCAN": {"vacuum_step_hafnia_less_silica_eV": -0.82, "slab_gap_eV": 4.438, "highest_filled_state_shares": {"O": 0.95, "Si": 0.0, "Hf": 0.05, "Zr": 0.0, "Gd": 0.0}, "lowest_empty_state_shares": {"O": 0.12, "Si": 0.01, "Hf": 0.1, "Zr": 0.63, "Gd": 0.13}, "threshold_shift_V": 0.046, "largest_force_left_eV_per_angstrom": 0.102, "dopants": {"Gd": {"effective_coordination_number": 5.0, "oxygen_bond_angstrom": 2.274, "share_of_its_oxygens_on_Si": 0.38, "share_of_its_oxygens_on_Hf": 0.62}, "Zr": {"effective_coordination_number": 5.39, "oxygen_bond_angstrom": 2.086, "share_of_its_oxygens_on_Si": 0.17, "share_of_its_oxygens_on_Hf": 0.72}}, "Si_O_Si_bridges": 43, "oxygens_on_one_Si": 10, "O_O_bonds": 0}, "structure_from_the_learned_potentials": {"cell_angstrom": [10.5, 10.5, 29.0], "elements": "O O O O O O Si O O O O Si O Si O O O O O O Si Si O O O Si O O Si Si O O Si O O O Si Si O O O Si O Si O Si O O O O O Si Si Si O O Si Si O Si O Si O Si O O O Si O O O Si O O O Hf O O O Hf Hf Hf O O O Hf Hf O O O O O O O O O O O Hf O O Hf O Hf O Hf O O Hf Hf O O Hf O O Hf Hf Hf O O O O O Hf Hf Hf O O O O O O Hf O O O Hf Hf O O Hf Hf O O O O O Zr Zr O Zr O O O Gd O O O O O O Gd O Zr Gd Gd", "tags": "1000110101101101010001000110101111010011010010111001100011011011001000101211222212112122121222211111122121122121211221122221211112122112111222121111111111111111111111", "positions_angstrom": [[0.243, 4.924, 12.692], [0.661, 9.747, 8.006], [6.392, 0.08, 5.741], [7.056, 6.276, 7.631], [9.395, 1.511, 11.66], [6.684, 4.33, 9.51], [3.548, 4.322, 8.252], [5.112, 8.95, 12.908], [1.014, 5.761, 5.383], [1.417, 9.158, 10.442], [8.315, 4.585, 11.652], [2.032, 4.522, 5.682], [4.452, 6.884, 11.539], [7.413, 9.09, 9.557], [0.21, 8.219, 5.888], [8.841, 2.049, 9.272], [8.786, 9.761, 6.73], [3.786, 5.271, 9.552], [6.623, 9.384, 8.155], [3.448, 2.837, 8.9], [7.683, 5.137, 8.562], [5.677, 7.899, 11.809], [4.848, 4.446, 7.283], [6.923, 8.059, 5.805], [3.56, 4.6, 5.03], [9.828, 6.927, 9.229], [5.465, 4.524, 11.681], [0.083, 6.417, 7.794], [1.52, 10.278, 9.311], [8.781, 2.547, 7.755], [8.878, 8.28, 9.301], [2.807, 4.915, 11.95], [3.93, 9.247, 14.079], [5.731, 4.372, 18.378], [0.452, 0.403, 5.627], [0.006, 3.675, 10.437], [10.4, 6.648, 6.184], [6.131, 1.59, 6.308], [0.07, 6.479, 10.689], [9.5, 8.272, 13.322], [1.228, 3.154, 5.233], [1.8, 5.0, 13.235], [7.602, 1.926, 6.867], [0.953, 1.858, 6.194], [2.507, 9.409, 13.385], [5.069, 4.354, 5.676], [8.731, 5.788, 9.545], [6.227, 8.336, 10.36], [7.229, 0.528, 12.949], [2.431, 1.623, 6.803], [10.278, 2.245, 7.248], [10.108, 2.095, 10.314], [7.815, 1.069, 11.562], [3.51, 1.493, 7.996], [5.62, 2.829, 5.356], [5.017, 1.381, 7.462], [9.907, 4.931, 11.299], [6.885, 3.969, 11.092], [8.871, 6.285, 5.698], [4.137, 5.339, 11.148], [0.845, 1.193, 9.836], [7.275, 6.494, 6.039], [6.9, 2.374, 11.253], [8.131, 7.46, 13.636], [2.263, 4.556, 7.294], [8.531, 4.134, 7.623], [7.73, 10.409, 10.422], [10.399, 9.663, 6.56], [6.222, 5.468, 5.284], [3.064, 0.186, 8.805], [0.584, 1.654, 16.4], [7.186, 9.444, 6.62], [9.207, 4.282, 18.141], [4.017, 10.252, 23.958], [5.738, 1.566, 18.429], [9.308, 8.123, 19.836], [9.254, 2.606, 21.956], [7.514, 7.812, 23.912], [7.52, 10.255, 23.96], [5.765, 3.853, 23.54], [7.506, 5.464, 18.652], [7.516, 1.195, 22.435], [8.991, 3.386, 15.146], [7.553, 1.428, 20.26], [4.015, 2.559, 23.907], [7.397, 0.3, 18.457], [4.02, 6.44, 22.434], [9.267, 0.076, 22.146], [3.858, 8.007, 15.179], [4.014, 5.003, 23.966], [0.462, 3.988, 20.042], [2.26, 2.599, 21.955], [0.52, 4.999, 23.97], [9.262, 7.853, 21.955], [5.769, 0.076, 22.143], [0.758, 5.047, 16.545], [0.559, 6.718, 20.316], [8.313, 5.973, 14.151], [2.284, 2.847, 19.872], [7.447, 6.738, 20.279], [2.521, 9.554, 18.31], [5.769, 9.104, 23.532], [5.762, 2.603, 21.952], [4.001, 5.444, 18.619], [7.515, 5.004, 23.97], [9.257, 2.825, 19.809], [5.725, 9.53, 18.167], [0.51, 2.557, 23.911], [9.264, 3.854, 23.545], [5.791, 8.181, 19.825], [5.768, 5.324, 22.15], [4.005, 3.99, 20.147], [7.517, 6.443, 22.44], [3.979, 1.469, 20.352], [7.562, 3.975, 20.087], [2.27, 9.101, 23.533], [0.52, 6.437, 22.438], [6.782, 10.343, 14.688], [3.948, 6.739, 20.211], [2.276, 7.848, 21.948], [7.509, 2.561, 23.913], [4.024, 7.81, 23.906], [9.268, 5.327, 22.158], [2.258, 8.171, 19.807], [4.016, 1.19, 22.433], [0.47, 5.443, 18.636], [2.297, 4.281, 18.364], [7.605, 9.258, 19.848], [0.546, 1.495, 20.175], [0.525, 7.808, 23.905], [9.112, 0.111, 14.846], [2.268, 5.321, 22.148], [9.268, 9.106, 23.538], [1.87, 6.539, 13.84], [2.045, 6.893, 18.17], [0.518, 10.248, 23.964], [9.139, 1.713, 16.047], [5.764, 2.931, 19.88], [4.098, 9.268, 20.2], [2.265, 0.073, 22.144], [0.516, 1.189, 22.437], [2.266, 3.853, 23.54], [0.458, 9.216, 19.841], [5.769, 7.852, 21.948], [10.275, 7.007, 15.624], [9.181, 9.548, 17.621], [3.768, 5.741, 16.522], [1.947, 7.031, 15.935], [9.801, 8.931, 15.765], [9.301, 6.757, 18.387], [9.178, 5.24, 15.796], [7.405, 5.738, 16.618], [1.222, 8.974, 16.087], [2.61, 1.711, 18.171], [2.045, 3.252, 16.322], [7.024, 7.308, 12.474], [7.36, 8.359, 14.896], [2.148, 3.892, 14.311], [7.212, 0.838, 16.356], [4.772, 10.418, 14.878], [5.684, 6.884, 18.264], [1.05, 8.23, 12.345], [9.052, 1.603, 18.165], [4.098, 0.231, 18.72], [5.584, 6.893, 16.094], [0.72, 0.287, 18.237]]}, "structure_after_r2SCAN": {"cell_angstrom": [10.5, 10.5, 29.0], "elements": "O O O O O O Si O O O O Si O Si O O O O O O Si Si O O O Si O O Si Si O O Si O O O Si Si O O O Si O Si O Si O O O O O Si Si Si O O Si Si O Si O Si O Si O O O Si O O O Si O O O Hf O O O Hf Hf Hf O O O Hf Hf O O O O O O O O O O O Hf O O Hf O Hf O Hf O O Hf Hf O O Hf O O Hf Hf Hf O O O O O Hf Hf Hf O O O O O O Hf O O O Hf Hf O O Hf Hf O O O O O Zr Zr O Zr O O O Gd O O O O O O Gd O Zr Gd Gd", "tags": "1000110101101101010001000110101111010011010010111001100011011011001000101211222212112122121222211111122121122121211221122221211112122112111222121111111111111111111111", "positions_angstrom": [[0.315, 4.828, 12.667], [0.661, 9.747, 8.006], [6.392, 0.08, 5.741], [7.056, 6.276, 7.631], [9.398, 1.473, 11.653], [6.714, 4.276, 9.494], [3.548, 4.322, 8.252], [5.337, 8.758, 12.999], [1.014, 5.761, 5.383], [1.5, 9.056, 10.396], [8.38, 4.482, 11.606], [2.032, 4.522, 5.682], [4.515, 6.811, 11.562], [7.443, 9.055, 9.543], [0.21, 8.219, 5.888], [8.846, 2.019, 9.262], [8.786, 9.761, 6.73], [3.832, 5.286, 9.525], [6.623, 9.384, 8.155], [3.448, 2.837, 8.9], [7.683, 5.137, 8.562], [5.808, 7.755, 11.809], [4.848, 4.446, 7.283], [6.923, 8.059, 5.805], [3.56, 4.6, 5.03], [9.84, 6.897, 9.23], [5.519, 4.474, 11.664], [0.083, 6.417, 7.794], [1.544, 10.227, 9.307], [8.781, 2.547, 7.755], [8.916, 8.27, 9.278], [2.849, 4.798, 11.847], [4.093, 9.023, 14.13], [5.904, 4.085, 18.312], [0.452, 0.403, 5.627], [0.058, 3.604, 10.393], [10.4, 6.648, 6.184], [6.131, 1.59, 6.308], [0.12, 6.378, 10.643], [9.638, 7.985, 13.258], [1.228, 3.154, 5.233], [1.891, 4.812, 13.172], [7.602, 1.926, 6.867], [0.953, 1.858, 6.194], [2.712, 9.218, 13.36], [5.069, 4.354, 5.676], [8.699, 5.811, 9.552], [6.299, 8.251, 10.361], [7.261, 0.445, 12.955], [2.431, 1.623, 6.803], [10.278, 2.245, 7.248], [10.117, 2.034, 10.303], [7.824, 1.011, 11.571], [3.51, 1.493, 7.996], [5.62, 2.829, 5.356], [5.017, 1.381, 7.462], [9.971, 4.842, 11.281], [6.929, 3.899, 11.071], [8.871, 6.285, 5.698], [4.195, 5.277, 11.117], [0.848, 1.114, 9.858], [7.275, 6.494, 6.039], [6.9, 2.306, 11.251], [8.254, 7.199, 13.578], [2.263, 4.556, 7.294], [8.531, 4.134, 7.623], [7.75, 10.362, 10.422], [10.399, 9.663, 6.56], [6.222, 5.468, 5.284], [3.064, 0.186, 8.805], [0.737, 1.426, 16.277], [7.186, 9.444, 6.62], [9.401, 3.99, 18.06], [4.19, 9.958, 23.836], [5.918, 1.279, 18.334], [9.478, 7.813, 19.742], [9.426, 2.312, 21.835], [7.686, 7.518, 23.791], [7.692, 9.961, 23.839], [5.937, 3.559, 23.419], [7.684, 5.144, 18.58], [7.688, 0.901, 22.314], [9.162, 3.125, 15.053], [7.734, 1.125, 20.153], [4.187, 2.265, 23.786], [7.582, 0.011, 18.362], [4.192, 6.146, 22.313], [9.439, -0.218, 22.025], [3.986, 7.751, 15.18], [4.186, 4.709, 23.844], [0.624, 3.679, 19.957], [2.432, 2.305, 21.833], [0.692, 4.705, 23.848], [9.434, 7.559, 21.833], [5.941, -0.218, 22.021], [0.928, 4.796, 16.466], [0.736, 6.409, 20.212], [8.371, 5.719, 14.132], [2.445, 2.538, 19.769], [7.61, 6.443, 20.171], [2.727, 9.226, 18.209], [5.941, 8.811, 23.411], [5.935, 2.309, 21.83], [4.166, 5.134, 18.545], [7.687, 4.71, 23.848], [9.438, 2.516, 19.704], [5.925, 9.243, 18.089], [0.682, 2.263, 23.789], [9.436, 3.56, 23.423], [5.975, 7.886, 19.704], [5.94, 5.03, 22.029], [4.17, 3.683, 20.03], [7.689, 6.149, 22.318], [4.151, 1.177, 20.248], [7.743, 3.66, 19.982], [2.443, 8.808, 23.411], [0.693, 6.143, 22.316], [6.915, 10.096, 14.643], [4.113, 6.44, 20.107], [2.448, 7.554, 21.826], [7.681, 2.267, 23.791], [4.196, 7.516, 23.784], [9.44, 5.033, 22.036], [2.443, 7.878, 19.707], [4.189, 0.896, 22.311], [0.643, 5.138, 18.568], [2.441, 3.997, 18.308], [7.796, 8.952, 19.73], [0.72, 1.192, 20.061], [0.697, 7.514, 23.783], [9.244, -0.147, 14.732], [2.44, 5.027, 22.026], [9.44, 8.812, 23.416], [2.053, 6.314, 13.824], [2.22, 6.598, 18.082], [0.69, 9.954, 23.842], [9.304, 1.446, 15.942], [5.936, 2.632, 19.779], [4.288, 8.963, 20.096], [2.437, -0.221, 22.022], [0.688, 0.895, 22.316], [2.438, 3.559, 23.419], [0.629, 8.886, 19.702], [5.942, 7.558, 21.826], [10.432, 6.736, 15.53], [9.299, 9.277, 17.485], [3.914, 5.356, 16.44], [2.081, 6.783, 15.906], [9.908, 8.656, 15.652], [9.47, 6.455, 18.289], [9.352, 4.961, 15.733], [7.573, 5.364, 16.57], [1.329, 8.736, 16.025], [2.796, 1.414, 18.067], [2.264, 3.008, 16.207], [7.162, 7.088, 12.389], [7.531, 8.121, 14.832], [2.243, 3.617, 14.146], [7.38, 0.577, 16.281], [4.918, 10.186, 14.943], [5.823, 6.587, 18.144], [1.23, 8.061, 12.307], [9.219, 1.326, 18.052], [4.287, -0.07, 18.622], [5.746, 6.469, 15.951], [0.912, -0.034, 18.073]]}, "run_times": ["melt and quench of 2 cells with the learned potential PET-MAD, 64 runs (166 atoms): 2,068 to 4,930 s each on 4 vCPUs (AMD EPYC, Intel Xeon).", "r²SCAN relaxation in VASP, 128 runs (166 atoms): 1,004 to 11,550 s each on 16 vCPUs (AMD EPYC, Intel Xeon).", "HSE06 single point in VASP, 4 runs (166 atoms): 1,607 to 2,056 s each on 16 vCPUs (AMD EPYC, Intel Xeon)."]}